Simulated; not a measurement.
{"formula": "Li3CuNp2S6", "space_group": "C2/m", "property": "electric field gradients and quadrupole couplings", "method": {"name": "r²SCAN", "program": "dft", "known_error": "In our tests on 74 crystals, none a known magnet or with a U, 83 quadrupole couplings lay typically 10% from the measured ones, but small ones can be far off, and in four salts with nearly degenerate d orbitals Fe's Mössbauer splittings were mostly 1.6 to 3 times too large."}, "notes": ["The gradients are for atoms at rest. Vzz is the tensor's principal value of largest size. A coupling is the size of eQVzz/h, for the isotope's tabulated quadrupole moment Q (Stone, IAEA, INDC(NDS)-0833, 2021). A site's number counts its element's sites in the structure's order.", "Spin–orbit coupling is left out, which can move the gradients at and beside Np. In our tests it moved some heavy elements' by next to nothing, and Bi's in Bi₂Se₃ by over half.", "The remaining notes are on the crystal's structure and ground state.", "A partly filled 5f shell has several states in r²SCAN, and a calculation can end in one that is up to 0.1 eV per atom above the lowest, with another gap and another ranking of the magnetic orders.", "The ground state's moments on neptunium are the spins alone, without the orbital moments that spin–orbit coupling brings. The real moments on neptunium, and their order, may be quite different, or they may vanish.", "r²SCAN puts the filled 5f levels of neptunium too high and the empty ones too low, so the real gap may be much wider than r²SCAN's.", "r²SCAN can choose the wrong magnetic order, or give one to a crystal that really has none."], "values": {"sites": {"Li1": {"Vzz_1e21_V_per_m2": -0.019, "asymmetry": 0.3, "isotope": "7Li", "quadrupole_coupling_size_MHz": 0.019, "highest_NQR_line_MHz": 0.009}, "Li2": {"Vzz_1e21_V_per_m2": 0.009, "asymmetry": 0.77, "isotope": "7Li", "quadrupole_coupling_size_MHz": 0.0085, "highest_NQR_line_MHz": 0.0047}, "Cu": {"Vzz_1e21_V_per_m2": 0.65, "asymmetry": 0.18, "Vzz_axis": "at 53° to its shortest bond (to S)", "isotope": "63Cu", "quadrupole_coupling_size_MHz": 3.46, "highest_NQR_line_MHz": 1.74}, "Np": {"Vzz_1e21_V_per_m2": null}, "S1": {"Vzz_1e21_V_per_m2": 2.5, "asymmetry": 0.25, "isotope": "33S", "quadrupole_coupling_size_MHz": 4.2, "highest_NQR_line_MHz": 2.12}, "S2": {"Vzz_1e21_V_per_m2": 2.77, "asymmetry": 0.2, "isotope": "33S", "quadrupole_coupling_size_MHz": 4.64, "highest_NQR_line_MHz": 2.34}}}, "structure": {"cell": {"a": 6.622, "b": 11.435, "c": 6.542, "beta": 109.67}, "sites": [["Li", "2a", 0, 0, 0], ["Li", "4g", 0, 0.3371, 0], ["Cu", "2d", 0, 0.5, 0.5], ["Np", "4h", 0, 0.1669, 0.5], ["S", "4i", 0.2514, 0, 0.7499], ["S", "8j", 0.2476, 0.3352, 0.7478]], "relaxed_in": "r²SCAN", "starting_structure": "a calculated one from the Alexandria database"}, "ground_state": {"method": "r²SCAN", "program": "dft", "energy_above_hull_meV_per_atom": 60, "magnetic_order": "antiferromagnetic"}, "notes_on_the_results": {"notes": ["In 10²¹ V/m², Vzz comes out as +2.36 (asymmetry 0.23) at Np. That isn't given as a value, since the f shell may be partly filled, and this calculation can't be relied on for which of its orbitals are filled.", "By Löwdin's projections, Cu's d orbitals hold 9.80 electrons, and dxy + dx²−y² − (dxz + dyz)/2 − dz² is +0.01, with z along the axis of Vzz. These counts move charge from anions to cations, so they compare only between sites with like neighbours, and to about 0.03 electron. A positive imbalance makes Vzz more positive, but uneven p orbitals, which aren't counted, often outweigh it.", "The gradients are those of the magnetic state, whose order, uneven filling of the orbitals or slight distortion can give a site a gradient or an asymmetry that the structure's symmetry forbids. Where it makes a site's atoms differ, the largest is given. Vzz runs from +2.68 to +2.77 at S2. An NQR line leaves out the hyperfine field of that order, which would split it."]}, "run_times": {"this_property": ["r²SCAN single point with electric field gradients (24 atoms, 96 k-points, spin-polarised): 7.9 min on 16 vCPUs (Intel Xeon).", "r²SCAN single point (24 atoms, 96 k-points, spin-polarised): 4.5 min on 16 vCPUs (AMD EPYC).", "Together these used 3.3 vCPU-hours."]}}